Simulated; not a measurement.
{"formula": "C10H12I2N2", "space_group": "P-1", "property": "refractive index and optical absorption", "method": {"name": "r²SCAN+rVV10 by independent particles, moved to HSE06's gap, without excitons, local fields, phonons or spin–orbit coupling", "program": "dft", "known_error": "In our tests on three crystals of molecules or rare-gas atoms the refractive index was 6 to 9% too high, partly because their relaxed cells are denser than the measured ones."}, "notes": ["Local fields, which are strong in a molecule or a molecular ion, would lower the index most along its bonds, and can halve the birefringence. If p, d or f levels of I form a band edge, spin–orbit coupling mixes them, which can brighten a weak or forbidden transition, though not one that parity forbids, and can shrink the spread between polarisations.", "The onsets rest on HSE06's gap, which is too narrow in such crystals, and leave out excitons, which lower a real edge and so take back much of that error, or reverse it. In our two tests, that gap lay 0.3 and 0.4 eV above the measured edge of absorption.", "Coordinates of k are in the reciprocal axes of the conventional cell.", "The remaining notes are on the crystal's structure and ground state.", "In a crystal of molecules, the gap in r²SCAN+rVV10 was typically 35 to 45% narrower than by G₀W₀ in our tests.", "With spin–orbit coupling a gap in r²SCAN+rVV10 is usually too narrow, so it needn't be nearer the real one than the gap without."], "caution": "Some of these results are doubtful; see the notes after them.", "values": {"refractive_index_at_long_wavelengths": 1.91, "electronic_permittivity": 3.64, "refractive_index_at_589_nm": 1.98, "refractive_index_at_589_nm_by_polarisation": {"nearly perpendicular to the bc plane": 1.77, "at 30° from c": 2.0, "at 8° from b": 2.14}, "birefringence_at_long_wavelengths": 0.311, "birefringence_at_589_nm": 0.368, "abbe_number": 16, "onset_of_direct_absorption_at_1_per_μm_eV": 3.4, "onset_above_band_gap_eV": 0.11, "onset_of_direct_absorption_at_10_per_μm_eV": 3.87, "direct_absorption_at_589_nm_per_μm": 0, "efficiency_of_an_ideal_solar_cell_0.5_μm_thick_by_direct_absorption_percent": 1.6}, "structure": {"cell": {"a": 7.161, "b": 9.048, "c": 10.871, "alpha": 68.06, "beta": 74.51, "gamma": 67.91}, "sites": [["C", "2i", 0.2351, 0.1628, 0.1956], ["C", "2i", 0.2401, 0.0813, 0.1105], ["C", "2i", 0.2491, 0.3281, 0.1486], ["C", "2i", 0.2573, 0.1594, 0.9715], ["C", "2i", 0.2529, 0.4098, 0.0067], ["C", "2i", 0.2515, 0.5785, 0.9512], ["C", "2i", 0.2509, 0.6662, 0.0299], ["C", "2i", 0.2598, 0.3218, 0.9213], ["C", "2i", 0.2614, 0.4223, 0.2242], ["C", "2i", 0.2599, 0.5857, 0.1673], ["H", "2i", 0.0862, 0.1398, 0.3922], ["H", "2i", 0.1836, 0.9606, 0.3561], ["H", "2i", 0.1628, 0.3148, 0.4277], ["H", "2i", 0.2276, 0.9556, 0.1524], ["H", "2i", 0.2487, 0.7958, 0.9855], ["H", "2i", 0.2502, 0.6376, 0.8441], ["H", "2i", 0.2627, 0.0934, 0.9048], ["H", "2i", 0.2646, 0.387, 0.8145], ["H", "2i", 0.2689, 0.6511, 0.2303], ["H", "2i", 0.3054, 0.4325, 0.4011], ["H", "2i", 0.3432, 0.0364, 0.3792], ["H", "2i", 0.4199, 0.243, 0.3794], ["N", "2i", 0.2108, 0.0717, 0.3385], ["N", "2i", 0.2894, 0.3469, 0.3657], ["I", "2i", 0.2177, 0.6508, 0.5277], ["I", "2i", 0.2739, 0.0059, 0.6737]], "relaxed_in": "r²SCAN+rVV10", "starting_structure": "a measured one from the Crystallography Open Database"}, "ground_state": {"method": "r²SCAN+rVV10", "program": "dft", "energy_above_hull_meV_per_atom": 164, "magnetic_order": "none"}, "notes_on_the_results": {"notes": ["Every transition is moved up by 0.68 eV, which makes the least direct gap 3.31 eV, as in HSE06. That is also its band gap, to within 0.02 eV.", "The transition across r²SCAN+rVV10's least direct gap, at a point near k = (0.36, −0.25, 0.37), is weak: its Kane energy 2|p|²/m is 0.01 eV, as a mean over polarisations. The first transition at that point whose mean Kane energy is 1 eV or more lies 1.58 eV higher.", "Some polarisation reaches 1 per μm at 3.37 eV, and at 3.77 eV all of them do, a spread of 0.39 eV. The first polarisation lies at 45° from c and the last at 15° from a, 66° apart.", "Up to 10 eV, the mean ε₂, smoothed by 0.1 eV, has peaks of 5.3 at 5.1 eV and 5.6 at 7.7 eV.", "Spin–orbit coupling, which is left out, narrows the least direct gap by 0.23 eV, and may move the onsets by as much."]}, "run_times": {"this_property": ["HSE06 single point with band energies (52 atoms, 18 k-points, bands at 10 k-points): 32 s on 32 vCPUs (Intel Xeon).", "r²SCAN+rVV10 single point with independent-particle optics (52 atoms, 36 k-points, 233 bands, k·p interpolation between the k-points): 39 s on 16 vCPUs (Intel Xeon).", "r²SCAN+rVV10 single point with independent-particle optics (52 atoms, 36 k-points, 1 k-point for the optics, 76 empty bands): 36 s on 16 vCPUs (Intel Xeon).", "Together these used 37 vCPU-minutes."]}}